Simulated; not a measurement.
{"formula": "PbTiO3", "space_group": "P4mm", "property": "point defect", "of": {"defect": "Tb on Pb's site"}, "method": {"name": "HSE06 supercell at one k-point, with the atoms relaxed from where r²SCAN left them after a search in PBEsol, and corrected for its size, with r²SCAN's changes of energy in a larger supercell of 125 atoms, with the 4f electrons of Tb held in the core, as many as Tb³⁺ has", "program": "VASP 6.6.1, with our DFT code for the band gap and the permittivities, and pydefect 0.10.1 for the correction", "known_error": "This sort of defect wasn't checked systematically, but donors' levels deeper than 0.1 eV were 0.3 eV from measured ones on average, and anion vacancies' 0.5 eV; any level at which the 4f shell of Tb gains or loses an electron is missing, and so is any charge that needs one; those tests had no larger supercell and no relaxation in the hybrid."}, "notes": ["Charges from +1 to −1 were calculated, in a supercell of 60 atoms whose images lie 9.7 Å apart. There, at one mean-value k-point, away from Γ, VASP relaxed eight defect structures with PBEsol, and then, with r²SCAN, the best at each charge that the defect held. A relaxation stops, often at its first step in the second functional, once it is predicted to gain under 4 meV more in the first or 8 meV in the second, and that gain is counted. One that runs out of steps may have up to 50 meV left. The size correction (after Kumagai and Oba) uses a static permittivity of 17 to 52 by axis.", "The 4f electrons of Tb are held in the core, so any band edge, level or trapping that they would bring is left out.", "Only the nearest neighbours are listed, so longer bonds may be left out.", "In such a compound of Pb and Ti, HSE06's gap may be too wide as well as too narrow, and the levels' depths err with it.", "The remaining notes are on the crystal's structure and ground state.", "The gap in r²SCAN is typically 20 to 30% too narrow, by our tests."], "caution": "The crystal's structure or ground state is in some doubt; see the notes after the results.", "values": {"host_band_gap_eV": 3.12, "stable_charges": [1, 0], "further_charges_may_be_stable": true, "transition_levels": [{"charges": "+1/0", "above_valence_band_eV": 2.86, "below_conduction_band_eV": 0.26}], "capture_of_a_carrier": {"charge_before": 0, "captures": "hole", "zero_phonon_line_eV": 2.86, "relaxation_energy_eV": 0.78, "mean_phonon_energy_meV": 80, "huang_rhys_factor": 9.8, "classical_barrier_to_nonradiative_capture_eV": 1.38, "emission_peak_if_radiative_eV": 2.08, "emission_width_at_300_K_eV": 0.62}}, "structure": {"cell": {"a": 3.842, "c": 4.486}, "sites": [["Pb", "1a", 0, 0, 0], ["Ti", "1b", 0.5, 0.5, 0.4515], ["O", "1b", 0.5, 0.5, 0.8397], ["O", "2c", 0.5, 0, 0.3486]], "relaxed_in": "r²SCAN", "starting_structure": "a measured one from the Crystallography Open Database"}, "ground_state": {"method": "r²SCAN", "program": "our DFT code", "energy_above_hull_meV_per_atom": 0, "magnetic_order": "none"}, "notes_on_the_results": {"notes": ["VASP then relaxed the perfect cell and two of the defect's structures in HSE06, on the same lattice. The perfect cell's atoms moved by up to 0.03 Å, which gained 0.11 eV, and the defect's structures were given the same moves beforehand. The valence-band top is the perfect cell's highest level, moved by r²SCAN's step from its k-point to the true top. The gap of 3.12 eV is HSE06's by our DFT code on r²SCAN's structure, plus the 0.06 eV by which relaxing widened it at the cell's k-point. These values leave out spin–orbit coupling, which narrows the ground state's gap by 0.02 eV.", "With r²SCAN, VASP also relaxed the states that are stable or nearly so in a larger supercell, of 125 atoms whose images lie 12.4 Å apart, and corrected them likewise. That changed their energies by −0.07 eV at +1 and −0.02 eV at 0. HSE06 wasn't run in that cell, and its energies at those charges are given the same changes.", "As the Fermi level rises through the gap, the defect's charge goes from +1 to 0. (+1/0) lies 2.86 eV above the valence-band top and 0.26 eV below the conduction-band bottom. No negative state was found to be stable in the gap (but no starting structure put a second electron into the first one's distortion).", "Counting from the valence-band top, the study from r²SCAN's energies, in HSE06's gap of 3.06 eV on r²SCAN's structure, has (+1/0) at 3.01 eV. That study's energy at a charge of 0 isn't plain r²SCAN's, whose self-interaction tends to spread a carrier. The trapped electron's energy is taken from its orbital, as calculated in the same structure without that carrier.", "At a charge of +1, it has 8 O at 2.32 to 2.53 Å, where Pb had 8 O at 2.46 to 2.82 Å. At a charge of 0, with one unpaired electron and 72% of the atoms' spin on one Ti, it has 8 O at 2.32 to 2.53 Å, where Pb had 8 O at 2.46 to 2.82 Å.", "The defect's own relaxation in HSE06 gained 0.01 eV at +1 and 0.08 eV at 0.", "At a charge of 0 the defect can capture a hole from the valence-band top, which frees 2.86 eV. The atoms then move, by 1.6 amu^½ Å in mass-weighted distance, and give 0.78 eV to phonons, so the emission peaks at 2.08 eV. Of that relaxation, 0.26 eV is the correction for the cell's size, mostly for the ions' polarisation beyond it. The motion and its forces are only those within the cell. By the forces that set off that motion, the phonons' mean energy is 80 meV, and so the Huang–Rhys factor is 9.8. That makes the band 0.59 eV wide at half its height in the cold, and 0.62 eV at 300 K. The two states' parabolas cross 1.4 eV up, which is the classical barrier to capture without light. Any error in HSE06's gap passes into these energies. Stiff modes rule the phonons' mean energy, so the Huang–Rhys factor is a lower bound. This isn't the light of a transition within Tb's own d or f shells, which wasn't calculated. In our one test, HSE06 put the emission of C in GaN 0.6 eV too low.", "The remaining notes are on the crystal's structure and ground state.", "Its cell's c ends 8% longer than in the measured structure from which it began, which is beyond the usual error."]}, "run_times": {"this_property": ["Our DFT code, r²SCAN single point, 2 runs (5 atoms): 3 s (150 k-points) and 5 s (588 k-points) on 4 vCPUs (AMD EPYC).", "Our DFT code, HSE06 single point with band energies (5 atoms, 180 k-points, bands at 2 k-points): 19 s on 16 vCPUs (AMD EPYC).", "Our DFT code, r²SCAN single point with band energies (5 atoms, 256 k-points, bands at 4 k-points): 7 s on 4 vCPUs (Intel Xeon).", "Our DFT code, r²SCAN DFPT Γ-point phonons, permittivity and Born charges with their ground state (5 atoms, 150 k-points, further k-points of its own for the field's response): 19 s on 4 vCPUs (Intel Xeon 6975P-C).", "pydefect, finite-size charge corrections, 19 runs: 2 to 3 s each on 4 vCPUs, summing to 42 s.", "Its runs, timed or not, include those on the perfect crystal, and the semilocal search for the defect's structures."]}}